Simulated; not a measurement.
{"formula": "CaMg14ZnO16", "space_group": "P4/mmm", "property": "orbital make-up of the electronic states", "method": {"name": "r²SCAN, with Löwdin's projections of the states", "program": "our DFT code", "known_error": "In our tests on 61 crystals, our DFT code and VASP agreed within 0.05 eV on a centre and 1 point on a share nine times in ten, but another choice of orbitals often changes a share by 10 to 60% of itself, and typically moves a centre by 0.1 eV, or by 0.3 for an early metal's d and 0.7 for a metal's p."}, "notes": ["Our DFT code projects the states on free atoms' orbitals, made orthogonal by Löwdin's method, and our own script averages over energy, so counts and shares are approximate.", "A shell's centre is the mean energy of the middle 80% of its filled states, over all its element's atoms, and its marks are the means around their 10% and 90% points. Its count includes its share of the bonds, so a formally empty shell has one too.", "What a shell has below the lowest energy that is counted, as in the 2s bands of N, O and F, is left out, so its count can be short.", "In our tests against measurement (in arXiv:1505.05245 and arXiv:2007.11150), r²SCAN put the d states of Zn and Cd 1.6 to 3.2 eV too high.", "Energies are from the valence-band top, and states are counted down to −12 eV, or −17 for Zn 3d. A shell may have gaps between its marks, so its centre is a mean and needn't be a level. Weight in a distant band can pull a mark far out, and the centre too.", "The shares of the highest filled and the lowest empty state are means over any states that are degenerate with them. Those within 0.3 eV can differ, since a flatter band nearby can outweigh that state.", "The empty d shell of Ca is projected on for the shares, and not for the counts.", "The d shell of Ca is wide enough to take in part of the neighbours' states, so its weight in the filled states can be too high.", "The remaining notes are on the crystal's structure and ground state.", "The gap in r²SCAN is typically 20 to 30% too narrow, by our tests."], "caution": "Some of these results are doubtful; see the notes after them.", "values": {"filled_shells": {"Zn 3d": {"electrons_per_atom": 9.9, "centre_eV": -4.5, "lower_mark_eV": -5.2, "upper_mark_eV": -2.2}, "O 2p": {"electrons_per_atom": 5.5, "centre_eV": -2.31, "lower_mark_eV": -4.3, "upper_mark_eV": -1.0}}, "shares_within_0.3_eV_of_the_valence_band_top_percent": {"O 2p": 79, "Zn 3d": 19, "the rest": 3}, "shares_within_0.3_eV_of_the_conduction_band_bottom_percent": {"O 2p": 6, "the rest": 94}, "shares_of_the_highest_filled_state_percent": {"O 2p": 78, "Zn 3d": 19, "the rest": 3}, "shares_of_the_lowest_empty_state_percent": {"O 2p": 3, "the rest": 97}}, "structure": {"cell": {"a": 8.498, "c": 4.274}, "sites": [["Ca", "1a", 0, 0, 0], ["Mg", "2f", 0, 0.5, 0], ["Mg", "4j", 0.2535, 0.2535, 0], ["Mg", "4m", 0.256, 0, 0.5], ["Mg", "4o", 0.2509, 0.5, 0.5], ["Zn", "1c", 0.5, 0.5, 0], ["O", "1b", 0, 0, 0.5], ["O", "1d", 0.5, 0.5, 0.5], ["O", "2e", 0, 0.5, 0.5], ["O", "4k", 0.2505, 0.2505, 0.5], ["O", "4l", 0.2636, 0, 0], ["O", "4n", 0.2497, 0.5, 0]], "relaxed_in": "r²SCAN", "starting_structure": "a calculated one from the Materials Project"}, "ground_state": {"method": "r²SCAN", "program": "our DFT code", "energy_above_hull_meV_per_atom": 42, "magnetic_order": "none"}, "notes_on_the_results": {"notes": ["The rest of the states lies in shells that aren't named, such as most elements' outer s, or in no orbital, as between the atoms. At the conduction-band bottom it is so large that the named shells are a poor description. Most metals' empty p shells aren't projected on, so their neighbours' counts and shares take in part of that weight."]}, "run_times": {"this_property": ["Our DFT code, r²SCAN single point with density of states, 2 runs (32 atoms, 54 k-points, 637-point k-mesh for the density of states): 23 to 27 s each on 16 vCPUs (AMD EPYC).", "Of these, the runs added for the analysis of the shells (methods run: r²SCAN) used 7.2 vCPU-minutes.", "Of these, the runs added for the analysis of the band edges (methods run: r²SCAN) used 6.1 vCPU-minutes.", "A calculation may also rest on runs that weren't added for it."]}}